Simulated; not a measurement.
{"molecule": "MoS", "what": "The cross section and rate for the ionisation of molybdenum monosulfide by electrons, with its polarisability, in the gas", "formula": "MoS", "about": "Each species is calculated as one molecule in vacuum, in its lowest form found. Molecules are chosen to fill series, and some have never been made.", "series": ["The ions of MS, in the gas", "The ions of MoX (X doubly bound), in the gas", "The ions of MoOₙS, in the gas", "The ions of MoSₙ, in the gas", "The ions of MoSFₙ, in the gas", "The ions of MoSClₙ, in the gas"], "method": {"structure": "The lowest form found of the neutral, a quintet, from starts that the learned potential OrbMol-v2 proposed. It was relaxed in ωB97X-D3(BJ), in PySCF.", "cross_section": "The binary-encounter-Bethe (BEB) model of Kim and Rudd (Phys. Rev. A 50, 3954), a formula with no fitted constant, on the binding and kinetic energies of Hartree–Fock orbitals from PySCF 2.15.1. Those are in def2-TZVP. The level with the largest share (95%) of the orbital that ωB97X-D3(BJ)'s ion lacks is moved to ωB97M-V's vertical ionisation energy, as is any that lies above that, and the others keep Hartree–Fock's energies, which are often too deep. The rates depend strongly on those levels, so they're rougher than the peak. It's the total over all the ions that a collision gives, but leaves out excitation followed by autoionisation. Orbitals of like energies are listed together. Atoms beyond Ne have that basis uncontracted, and SBKJC core potentials, after Huo and Kim (Chem. Phys. Lett. 319, 576). Ionisation from those cores is left out.", "on_G₀W₀'s_levels": "The same sum, on ωB97X-D3(BJ)'s orbitals in that basis, with their binding energies from PySCF's G₀W₀ (density-fitted, by analytic continuation), and with no level moved. Each estimates a band of the photoelectron spectrum, without spin–orbit coupling, though beyond about 20 eV a real band often breaks up into satellites. Levels that DFT puts deeper than 40 eV only keep DFT's energies, and are marked so. A level's make-up is Löwdin's, in the free atoms' orbitals. Each spin has levels of its own, which only roughly stand for the ion's multiplets.", "dipole_and_polarisability": "ωB97M-V without its VV10 term, in PySCF, with all electrons in x2c-TZVPPall and diffuse functions. The polarisability is the electronic part alone, from the dipole in small static fields."}, "checks_against_measurements": ["On 1 measured peak cross section of a transition metal's compound, BEB on Hartree–Fock's levels is off by 0.30 Å² (2.0%), but that is too few to judge. BEB on G₀W₀'s levels is off by 9.7%.", "The rates, and the cross sections away from the peak, aren't checked.", "On 23 measured first photoelectron bands of transition metals' compounds (mostly closed shells), G₀W₀ is off by a mean of 0.25 eV (2.6%) and at most 0.7 eV, which passes the limit of 5% that was set beforehand. Their deeper levels aren't checked.", "On 16 measured polarisabilities (of hydrides, halides, three metallocenes and OsO4), ωB97M-V is off by a mean of 0.31 Å³ (3.6%), which passes the limit of 6% that was set beforehand, as do its trends. It had no case like this one, so this counts as unchecked."], "doubts": ["Some of these results are doubtful; see the notes after them."], "vertical_ionisation_energy_eV": {"ωB97M-V": 7.39, "PBE0-D3(BJ)": 7.46, "r²SCAN-D4": 7.47, "B2GP-PLYP-D3(BJ)": 7.42, "CCSD(T)": 7.31}, "Hartree–Fock_orbitals_[binding_eV,kinetic_eV,electrons]": [[7.8, 29.6, 1, "moved to the ionisation energy"], [8.0, 19.4, 1], [10.1, 18.7, 1], [10.7, 43.2, 1], [10.7, 51.6, 2], [11.0, 24.8, 1], [11.5, 19.1, 1], [11.5, 34.5, 1], [12.1, 38.8, 1], [22.1, 15.3, 1], [24.6, 14.8, 1], [45.3, 51.2, 2], [46.6, 49.0, 1], [53.1, 49.0, 3], [77.8, 33.0, 1], [83.4, 32.2, 1]], "BEB_cross_section_Å²": {"8 eV": 0.0908, "10 eV": 0.692, "12 eV": 1.68, "15 eV": 3.54, "20 eV": 5.81, "30 eV": 8.27, "50 eV": 9.67, "70 eV": 9.67, "100 eV": 9.05, "200 eV": 6.87, "500 eV": 3.92, "1000 eV": 2.35}, "its_peak": {"eV": 59, "Å²": 9.75}, "BEB_rate_coefficient_for_Maxwellian_electrons_m³_per_s": {"kT = 2 eV": {"value": 9.1e-16, "with_the_methods'_highest_and_lowest_ionisation_energies": [8.9e-16, 9.3e-16]}, "kT = 3 eV": {"value": 5.1e-15, "with_the_methods'_highest_and_lowest_ionisation_energies": [5e-15, 5.2e-15]}, "kT = 5 eV": {"value": 2.4e-14, "with_the_methods'_highest_and_lowest_ionisation_energies": [2.4e-14, 2.4e-14]}, "kT = 10 eV": {"value": 9.3e-14, "with_the_methods'_highest_and_lowest_ionisation_energies": [9.2e-14, 9.3e-14]}}, "on_G₀W₀'s_levels": {"G₀W₀_levels_[binding_eV,kinetic_eV,electrons,make-up]": [[7.2, 34.2, 1, "57% S 3p, 37% Mo 4d"], [8.1, 21.6, 1, "53% Mo 5s, 25% Mo 4d"], [9.1, 51.6, 2, "98% Mo 4d"], [9.3, 20.8, 1, "79% S 3p, 20% Mo 4d"], [9.8, 21.0, 1, "80% S 3p"], [10.0, 29.8, 1, "49% Mo 4d, 49% S 3p"], [10.3, 27.4, 1, "73% S 3p"], [10.5, 33.9, 1, "60% Mo 4d, 39% S 3p"], [10.8, 35.1, 1, "51% S 3p, 42% Mo 4d"], [19.6, 14.8, 2, "86% S 3s"], [43.1, 50.9, 2, "100% Mo 4p", "DFT's"], [44.1, 49.3, 1, "97% Mo 4p", "DFT's"], [46.4, 49.8, 3, "99% Mo 4p", "DFT's"], [70.8, 33.1, 1, "99% Mo 4s", "DFT's"], [73.2, 32.9, 1, "99% Mo 4s", "DFT's"]], "BEB_cross_section_Å²": {"8 eV": 0.109, "10 eV": 0.859, "12 eV": 2.4, "15 eV": 4.53, "20 eV": 7.03, "30 eV": 9.78, "50 eV": 11.2, "70 eV": 11.1, "100 eV": 10.3, "200 eV": 7.77, "500 eV": 4.4, "1000 eV": 2.62}, "its_peak": {"eV": 57, "Å²": 11.3}, "BEB_rate_coefficient_for_Maxwellian_electrons_m³_per_s": {"kT = 2 eV": 1.2e-15, "kT = 3 eV": 6.5e-15, "kT = 5 eV": 3e-14, "kT = 10 eV": 1.1e-13}, "agreement": "Its first level, at 7.20 eV, is 2% below ωB97M-V's vertical ionisation energy without its spin–orbit shift. Its peak is 16% above that on Hartree–Fock's levels, and its rate at kT = 3 eV is 28% above theirs."}, "in_ωB97M-V": {"dipole_moment_D": 4.69, "mean_polarisability_Å³": 12.5}, "atoms_in_ωB97X-D3(BJ)_Å": "Mo 0.000 0.000 0.000; S -2.076 0.043 -0.356", "notes_on_the_results": {"doubts": ["In ωB97M-V, MoS⁺ at the neutral's structure is a mixture of spins (⟨S²⟩ is 4.12, against 3.75 for a pure quartet), and no energy is corrected for that."]}, "run_times": ["ωB97X-D3(BJ) relaxations of a neutral species, with its vibrations, and its single points in four functionals and with spin–orbit coupling, and its ions at that structure, its Hartree–Fock orbitals and its dipole in small fields, in PySCF (2 atoms): 218 s on 4 vCPUs (Intel Xeon).", "ωB97X-D3(BJ) single points of a neutral and its cation, with the neutral's Hartree–Fock orbitals and G0W0 levels, in PySCF (2 atoms): 31 s on 4 vCPUs (Intel Xeon)."]}